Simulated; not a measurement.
{"material": "amorphous SiO₂/largely crystalline HfO₂ with an oxide layer of 75% Mg and 25% Sc", "family": "dipole layers between amorphous silica and largely crystalline hafnia", "design": {"dopant": "Mg", "codopant": "Sc", "share": 25}, "added_cations_1e14_per_cm2": {"Mg": 5.44, "Sc": 1.81}, "method": "Learned potentials made this structure. NEP89 quenched the two films, and PET-MAD relaxed them, and then, with every mass set to 25 u, melted the middle of the stack at 5000 K, held it at 3200 K for 4.5 ps, cooled it to 1400 K in 9 ps and then to 100 K, and relaxed it. r²SCAN at 500 eV (PAW, Γ point, dipole correction) then relaxed it for up to 12 steps, towards 0.12 eV/Å. Atoms tagged 0 stayed where the potentials put them, and those tagged 2 moved as one body. The undoped stacks' and crystalline oxides' values were calculated beforehand in the DFT code, with the same PAW files. A threshold shift is the vacuum step of a blank, which is the same stack with a layer of HfO₂, less this stack's.", "check_against_measurements": "This method missed its check: for six elements, differences between mean shifts were 0.32 V off, where 0.25 was allowed and predicting no change gives 0.44. That supports a large change's direction, and not its size. The other quantities are unchecked. Measured with Sc alone, in other stacks: −0.05 V for a whole film of its oxide, with fixed charge taken out (Adachi et al., ECS Transactions 11(4), 157, 2007).", "limits": "There is no silicon channel, gate metal or fixed charge, and the layer was put at the interface by hand. The potentials have no explicit long-range electrostatics. PET-MAD's energies favour large dipoles more than r²SCAN's do, so it probably exaggerates differences between layers. The slab's free faces can set its gap. The melt's height is fixed by an assumed volume for each oxide, which the added thickness mostly repeats.", "note": "This is one small glass. Its step scatters from glass to glass by 0.6 to 1.2 V, depending on the layer, so only the mean of many is a prediction. A state's shares are as the DFT code divides it among the atoms, and another division would give other shares.", "zero_of_the_shifts": "The blank only adds HfO₂ to HfO₂, which should shift nothing, yet its vacuum step lies 0.26 ± 0.05 V from that of the stack with no layer, for an unknown cause. So the zero of these shifts is unsure by about that much, and those from the blank were mostly more negative than the measured ones.", "threshold_shift_of_all_cells_V": {"mean": -0.385, "standard_error": 0.079, "cells": 128, "mean_from_the_stack_with_no_layer": -0.121}, "r2SCAN": {"vacuum_step_hafnia_less_silica_eV": -1.744, "slab_gap_eV": 4.065, "highest_filled_state_shares": {"Si": 0.04, "O": 0.95, "Hf": 0.0, "Mg": 0.02, "Sc": 0.0}, "lowest_empty_state_shares": {"Si": 0.0, "O": 0.4, "Hf": 0.6, "Mg": 0.0, "Sc": 0.0}, "threshold_shift_V": -0.088, "largest_force_left_eV_per_angstrom": 0.082, "dopants": {"Mg": {"effective_coordination_number": 4.63, "oxygen_bond_angstrom": 2.062, "share_of_its_oxygens_on_Si": 0.32, "share_of_its_oxygens_on_Hf": 0.79}, "Sc": {"effective_coordination_number": 4.59, "oxygen_bond_angstrom": 2.059, "share_of_its_oxygens_on_Si": 0.38, "share_of_its_oxygens_on_Hf": 0.75}}, "Si_O_Si_bridges": 42, "oxygens_on_one_Si": 12, "O_O_bonds": 0}, "structure_from_the_learned_potentials": {"cell_angstrom": [10.5, 10.5, 28.0], "elements": "Si O O O O Si O Si O O O O O O O O Si O O O O Si Si O Si Si Si Si O O O O O O O O O Si O O O Si Si O O O Si O Si Si Si Si O O Si O O O O O O O Si Si O O Si Si O Si O O Hf O O O Hf O O Hf O Hf Hf Hf O O O Hf Hf Hf O O O O O O O O O O O Hf O Hf Hf O O O Hf Hf O Hf O Hf O O O O O Hf Hf O O O O O Hf O O O O Hf Hf O Hf O O O O O O O Hf Hf O Mg O O O O Sc Mg Mg Mg O O Mg Mg O O Sc", "tags": "11111001100110100000000001110111011111111100100110011011011010110000000121211111112121121212121212212222112111111121222221222111221221112222122211111111111111111", "positions_angstrom": [[2.503, 9.555, 10.812], [5.712, 3.67, 11.003], [7.873, 10.1, 12.728], [2.098, 8.003, 10.58], [3.869, 10.297, 10.28], [8.188, 0.898, 6.789], [1.486, 5.811, 5.14], [2.684, 2.474, 13.763], [0.863, 5.956, 12.125], [5.612, 6.841, 7.136], [10.018, 4.666, 8.399], [8.292, 3.709, 10.185], [6.216, 2.686, 15.558], [2.063, 1.444, 7.76], [8.662, 8.885, 10.528], [3.98, 1.221, 5.811], [5.26, 0.381, 6.382], [0.76, 6.857, 7.455], [5.217, 0.581, 7.982], [10.128, 4.132, 5.893], [8.543, 2.496, 7.115], [6.962, 6.324, 7.935], [1.515, 7.2, 6.049], [6.756, 0.891, 5.977], [4.861, 9.972, 9.09], [2.076, 6.437, 11.042], [9.554, 2.664, 10.484], [8.004, 1.19, 12.576], [9.312, 0.175, 5.814], [2.028, 3.876, 13.268], [7.313, 5.555, 11.944], [3.45, 6.015, 11.666], [3.102, 7.544, 6.263], [10.427, 9.084, 12.593], [3.917, 2.18, 12.682], [1.457, 1.396, 13.948], [6.272, 9.48, 9.728], [0.018, 5.155, 15.695], [1.377, 10.428, 10.037], [10.425, 1.889, 9.297], [6.589, 5.544, 9.328], [5.301, 3.035, 12.447], [1.259, 4.335, 5.853], [4.125, 8.691, 8.397], [1.622, 5.633, 9.699], [7.865, 5.227, 7.069], [2.407, 1.551, 6.129], [8.412, 7.646, 13.161], [7.192, 6.494, 13.334], [0.943, 5.465, 8.276], [9.067, 4.085, 7.148], [7.755, 9.144, 9.17], [0.847, 6.322, 18.445], [0.387, 9.993, 7.679], [8.897, 8.936, 12.162], [1.179, 4.332, 16.562], [1.448, 0.438, 5.434], [8.741, 1.432, 11.17], [5.302, 4.218, 13.556], [7.754, 7.709, 8.368], [10.448, 3.464, 11.627], [8.077, 10.421, 8.134], [6.996, 4.636, 10.608], [0.609, 4.476, 12.734], [0.643, 8.482, 5.496], [5.111, 9.277, 6.057], [0.287, 9.986, 6.056], [4.492, 8.036, 6.941], [2.027, 2.975, 5.396], [0.948, 0.635, 8.68], [1.867, 4.512, 7.356], [10.216, 4.562, 14.169], [8.506, 9.697, 21.322], [3.538, 6.106, 19.083], [4.625, 9.69, 22.808], [6.022, 2.69, 19.024], [10.136, 0.861, 18.612], [5.911, 9.748, 15.519], [3.589, 0.93, 17.204], [2.587, 6.109, 17.011], [8.751, 8.012, 17.003], [4.788, 7.888, 18.751], [0.672, 0.936, 22.419], [1.439, 9.869, 13.89], [7.391, 0.948, 21.039], [8.785, 6.198, 19.161], [8.866, 1.86, 13.76], [5.923, 0.943, 22.432], [7.498, 6.25, 17.513], [3.263, 6.181, 21.328], [3.566, 9.678, 19.232], [1.816, 9.683, 22.846], [6.063, 9.506, 18.789], [4.626, 6.185, 22.81], [3.712, 4.321, 17.257], [1.818, 6.18, 22.846], [8.725, 0.654, 17.123], [7.071, 6.197, 22.86], [1.821, 2.682, 22.846], [3.747, 6.056, 15.31], [4.676, 4.441, 20.844], [0.674, 7.934, 22.423], [4.672, 0.938, 20.847], [0.673, 4.433, 22.422], [2.38, 2.616, 17.404], [3.41, 7.922, 17.241], [4.629, 2.693, 22.801], [6.109, 6.229, 19.059], [7.389, 2.545, 17.407], [10.065, 8.036, 18.706], [0.861, 1.296, 16.919], [4.844, 0.855, 18.82], [0.625, 6.659, 15.58], [10.274, 4.548, 18.697], [9.918, 0.948, 20.835], [3.494, 2.605, 19.178], [9.923, 7.942, 20.839], [4.676, 7.933, 20.85], [9.876, 9.697, 22.793], [5.922, 4.443, 22.434], [8.509, 6.197, 21.328], [8.826, 2.962, 16.012], [7.394, 7.945, 21.042], [7.072, 2.694, 22.854], [7.068, 9.694, 22.851], [2.789, 9.354, 15.195], [5.043, 4.457, 18.827], [6.226, 0.926, 17.324], [2.145, 0.933, 21.031], [9.877, 6.191, 22.801], [8.828, 2.774, 18.974], [8.507, 2.698, 21.323], [3.262, 9.684, 21.329], [8.879, 9.685, 19.232], [7.125, 9.576, 17.072], [0.772, 9.563, 18.314], [9.92, 4.445, 20.838], [2.149, 7.932, 21.038], [7.393, 4.45, 21.044], [2.145, 4.433, 21.033], [0.885, 2.885, 18.825], [9.879, 2.693, 22.795], [5.924, 7.94, 22.437], [3.261, 2.685, 21.324], [3.389, 2.607, 15.231], [4.249, 5.926, 13.333], [6.541, 4.509, 17.262], [10.236, 9.824, 15.099], [5.757, 7.16, 13.636], [6.598, 2.045, 12.786], [7.688, 3.496, 14.478], [4.704, 8.105, 15.32], [2.456, 9.726, 17.195], [4.996, 1.035, 15.652], [6.12, 7.641, 16.972], [7.659, 5.597, 14.625], [4.766, 4.155, 15.507], [9.647, 7.971, 15.056], [9.337, 5.209, 16.87], [2.639, 9.788, 12.37], [9.92, 1.262, 15.45]]}, "structure_after_r2SCAN": {"cell_angstrom": [10.5, 10.5, 28.0], "elements": "Si O O O O Si O Si O O O O O O O O Si O O O O Si Si O Si Si Si Si O O O O O O O O O Si O O O Si Si O O O Si O Si Si Si Si O O Si O O O O O O O Si Si O O Si Si O Si O O Hf O O O Hf O O Hf O Hf Hf Hf O O O Hf Hf Hf O O O O O O O O O O O Hf O Hf Hf O O O Hf Hf O Hf O Hf O O O O O Hf Hf O O O O O Hf O O O O Hf Hf O Hf O O O O O O O Hf Hf O Mg O O O O Sc Mg Mg Mg O O Mg Mg O O Sc", "tags": "11111001100110100000000001110111011111111100100110011011011010110000000121211111112121121212121212212222112111111121222221222111221221112222122211111111111111111", "positions_angstrom": [[2.496, 9.53, 10.723], [5.708, 3.597, 10.809], [7.942, 10.027, 12.623], [2.021, 8.02, 10.378], [3.839, 10.332, 10.233], [8.188, 0.898, 6.789], [1.486, 5.811, 5.14], [2.651, 2.449, 13.503], [0.856, 5.995, 12.008], [5.612, 6.841, 7.136], [10.018, 4.666, 8.399], [8.262, 3.656, 10.025], [6.259, 2.624, 15.277], [2.063, 1.444, 7.76], [8.724, 8.867, 10.43], [3.98, 1.221, 5.811], [5.26, 0.381, 6.382], [0.76, 6.857, 7.455], [5.217, 0.581, 7.982], [10.128, 4.132, 5.893], [8.543, 2.496, 7.115], [6.962, 6.324, 7.935], [1.515, 7.2, 6.049], [6.756, 0.891, 5.977], [4.861, 9.972, 9.09], [2.068, 6.488, 10.941], [9.52, 2.632, 10.349], [7.945, 1.111, 12.382], [9.312, 0.175, 5.814], [2.006, 3.865, 13.046], [7.383, 5.36, 11.925], [3.469, 6.14, 11.533], [3.102, 7.544, 6.263], [10.482, 8.938, 12.499], [3.843, 2.143, 12.399], [1.436, 1.366, 13.682], [6.275, 9.48, 9.734], [0.092, 5.138, 15.438], [1.356, 10.483, 10.071], [10.416, 1.884, 9.194], [6.587, 5.581, 9.335], [5.274, 2.921, 12.221], [1.259, 4.335, 5.853], [4.125, 8.691, 8.397], [1.659, 5.578, 9.67], [7.865, 5.227, 7.069], [2.407, 1.551, 6.129], [8.443, 7.56, 12.998], [7.218, 6.444, 13.207], [0.943, 5.465, 8.276], [9.067, 4.085, 7.148], [7.749, 9.147, 9.138], [0.912, 6.264, 18.161], [0.387, 9.993, 7.679], [8.954, 8.866, 12.044], [1.248, 4.286, 16.261], [1.448, 0.438, 5.434], [8.709, 1.378, 10.997], [5.309, 4.118, 13.318], [7.754, 7.709, 8.368], [10.407, 3.472, 11.459], [8.077, 10.421, 8.134], [6.999, 4.567, 10.516], [0.595, 4.489, 12.528], [0.643, 8.482, 5.496], [5.111, 9.277, 6.057], [0.287, 9.986, 6.056], [4.492, 8.036, 6.941], [2.027, 2.975, 5.396], [0.948, 0.635, 8.68], [1.867, 4.512, 7.356], [10.186, 4.56, 13.939], [8.583, 9.629, 20.995], [3.613, 6.035, 18.778], [4.702, 9.622, 22.482], [6.091, 2.614, 18.734], [10.185, 0.785, 18.3], [5.961, 9.696, 15.207], [3.642, 0.88, 16.895], [2.657, 6.042, 16.757], [8.815, 7.959, 16.684], [4.89, 7.817, 18.432], [0.748, 0.868, 22.092], [1.477, 9.834, 13.75], [7.468, 0.88, 20.712], [8.835, 6.143, 18.838], [8.784, 1.868, 13.528], [5.999, 0.875, 22.106], [7.56, 6.18, 17.138], [3.34, 6.113, 21.001], [3.627, 9.616, 18.905], [1.893, 9.615, 22.52], [6.128, 9.449, 18.472], [4.702, 6.117, 22.483], [3.775, 4.241, 16.978], [1.894, 6.112, 22.52], [8.759, 0.621, 16.829], [7.147, 6.129, 22.534], [1.897, 2.614, 22.519], [3.803, 5.979, 15.06], [4.752, 4.373, 20.518], [0.75, 7.866, 22.097], [4.748, 0.87, 20.52], [0.749, 4.365, 22.096], [2.434, 2.556, 17.112], [3.498, 7.847, 16.951], [4.705, 2.625, 22.475], [6.182, 6.17, 18.722], [7.442, 2.462, 17.138], [10.115, 7.964, 18.384], [0.88, 1.281, 16.632], [4.903, 0.795, 18.499], [0.712, 6.635, 15.318], [10.332, 4.482, 18.401], [9.995, 0.88, 20.508], [3.563, 2.526, 18.872], [9.999, 7.874, 20.513], [4.752, 7.865, 20.523], [9.952, 9.629, 22.466], [5.999, 4.375, 22.108], [8.585, 6.129, 21.001], [8.876, 2.956, 15.766], [7.47, 7.877, 20.716], [7.148, 2.626, 22.528], [7.145, 9.626, 22.525], [2.854, 9.351, 15.012], [5.131, 4.394, 18.516], [6.275, 0.854, 17.013], [2.221, 0.865, 20.704], [9.953, 6.123, 22.474], [8.897, 2.707, 18.682], [8.583, 2.63, 20.997], [3.338, 9.616, 21.003], [8.934, 9.616, 18.908], [7.181, 9.516, 16.748], [0.826, 9.501, 18.02], [9.997, 4.377, 20.512], [2.226, 7.864, 20.711], [7.47, 4.382, 20.717], [2.222, 4.365, 20.706], [0.969, 2.855, 18.546], [9.956, 2.625, 22.468], [6.001, 7.872, 22.11], [3.338, 2.617, 20.998], [3.386, 2.564, 14.952], [4.309, 5.86, 13.133], [6.615, 4.423, 16.977], [10.258, 9.818, 14.905], [5.783, 7.122, 13.392], [6.472, 1.825, 12.522], [7.725, 3.519, 14.269], [4.734, 8.073, 15.041], [2.559, 9.643, 16.997], [5.046, 0.966, 15.339], [6.184, 7.595, 16.654], [7.62, 5.627, 14.574], [4.788, 4.072, 15.244], [9.739, 7.946, 14.784], [9.417, 5.188, 16.589], [2.715, 9.597, 12.286], [9.941, 1.264, 15.17]]}, "run_times": ["melt and quench of 2 cells with the learned potential PET-MAD, 64 runs (161 atoms): 1,972 to 5,791 s each on 4 vCPUs (AMD EPYC, Intel Xeon).", "r²SCAN relaxation, 128 runs (161 atoms): 85 to 767 s each on 16 vCPUs (AMD EPYC, Intel Xeon).", "HSE06 single point, 4 runs (161 atoms): 411 to 1,130 s each on 16 vCPUs (AMD EPYC, Intel Xeon)."]}